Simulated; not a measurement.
{"formula": "Sc2V4Cu3C3", "space_group": "C2/c", "property": "relaxed structure and formation energy", "method": {"name": "r²SCAN", "program": "dft", "known_error": "On alloys and other crystals with few anions or none in our tests, it missed measured formation enthalpies by 0.05 eV per atom and volumes by 1.5% on average. Its competing phases and elements may have used any of our builds. Put on one zero, their energies agreed within 0.13 meV per atom in nine of ten, but about one magnetic run in fifty ended in another state."}, "notes": ["A learned potential took the relaxation's first steps, and DFT finished it. No distortion of lower symmetry was looked for, except any that an order of spins or orbitals brings, so the crystal may be unstable against one.", "The hull is built from a list of measured and predicted phases of these elements, in the same method. Most of those were relaxed by a learned potential and then loosely by DFT, which in a few left the potential's cell as it was.", "In our tests the cohesive energies of 22 transition metals missed by 0.4 eV per atom on average, and a compound carries its elements' errors in proportion.", "The states at the Fermi level are averaged over about 0.1 eV.", "A label such as V1 counts that element's sites, in the structure's order.", "The formation energy is relative to hcp Sc (ferromagnetic in r²SCAN, unlike the real metal; the moments lower that metal by about 40 meV per Sc atom), bcc V, fcc Cu and graphite.", "Our list of phases has no other structure of this formula, so none was compared."], "structure": {"cell": {"a": 8.948, "b": 5.173, "c": 13.123, "beta": 103.34}, "sites": [["Sc", "8f", 0.04, 0.0797, 0.8823], ["V", "8f", 0.1097, 0.4055, 0.0794], ["V", "8f", 0.2285, 0.4216, 0.4205], ["Cu", "4e", 0, 0.4195, 0.25], ["Cu", "8f", 0.2472, 0.1608, 0.2511], ["C", "4c", 0.25, 0.25, 0], ["C", "8f", 0.0865, 0.2597, 0.5001]], "relaxed_in": "r²SCAN", "before_relaxation": {"source": "a calculated one from the Open Quantum Materials Database", "space_group": "C2/c", "cell": {"a": 9.005, "b": 5.206, "c": 13.18, "beta": 103.37}, "sites": [["Sc", "8f", 0.04, 0.0795, 0.8837], ["V", "8f", 0.1096, 0.4061, 0.0787], ["V", "8f", 0.2284, 0.4216, 0.4213], ["Cu", "4e", 0, 0.4186, 0.25], ["Cu", "8f", 0.2475, 0.1613, 0.2508], ["C", "4c", 0.25, 0.25, 0], ["C", "8f", 0.086, 0.2581, 0.5001]]}}, "values": {"formation_energy_eV_per_atom": -0.448, "energy_above_hull_meV_per_atom": 42, "cohesive_energy_eV_per_atom": 5.55, "band_gap_eV": 0.0, "states_at_fermi_level_per_eV_per_atom": 0.76, "unenhanced_sommerfeld_coefficient_mJ_per_K2_per_mol_of_atoms": 1.8, "density_g_per_cm3": 5.85, "volume_Å3_per_atom": 12.31, "magnetic_order": "none", "dimensions_of_bonding": 3, "is_polar": false, "nearest_neighbours_Å": {"V–C": 1.97, "Sc–C": 2.31, "Cu–Cu": 2.58}, "neighbours": {"Sc": "3 C at 2.31 Å, 8 V at 2.94 to 3.07 Å, 6 Cu at 3.02 to 3.17 Å and 2 Sc at 3.38 and 3.43 Å", "V1 and V2": "3 C at 1.97 to 2.01 Å, 3 Cu at 2.62 to 2.66 Å, 5 V at 2.70 to 3.04 Å and 4 Sc at 2.94 to 3.07 Å", "Cu1 and Cu2": "4 Cu at 2.58 to 2.59 Å, 4 V at 2.62 to 2.66 Å and 4 Sc at 3.02 to 3.17 Å", "C1 and C2": "4 V at 1.97 to 2.01 Å and 2 Sc at 2.31 Å [CV₄Sc₂ octahedron, angles 85 to 99°]"}, "lowest_mixture_of_other_formulas": [{"formula": "V2C", "space_group": "Pnma", "share_of_atoms": 0.325, "formation_energy_eV_per_atom": -0.572, "structure_is_by_analogy": true}, {"formula": "Sc3Cu3C", "space_group": "Fd-3m", "share_of_atoms": 0.311, "formation_energy_eV_per_atom": -0.416, "structure_is_by_analogy": true}, {"formula": "V6C5", "space_group": "P3_112", "share_of_atoms": 0.214, "formation_energy_eV_per_atom": -0.662, "structure_is_from": "the Materials Project"}, {"formula": "Sc2Cu7", "space_group": "C2/m", "share_of_atoms": 0.15, "formation_energy_eV_per_atom": -0.219, "structure_is_from": "our own calculations"}], "energy_above_that_mixture_meV_per_atom": 42}, "notes_on_the_results": {"notes": ["Through its 3 C, Sc shares edges with 1 Sc and 2 V, and corners with 1 Sc (Sc–C–Sc 180°) and 8 V. Through its 3 C, each V shares edges with 1 Sc and 2 V, and corners with 4 Sc and 5 V (V–C–V 94 to 180°). That count leaves out Cu.", "The V₂C in the mixture lies 9 meV per atom below a measured form, which is in space group Pbcn (COD 1533881).", "No lower state came from starting with parallel or opposed spins."]}, "run_times": {"relaxation_and_ground_state": ["The learned potential PET-OMat, first guess at the structure, which DFT may not use (24 atoms): 7 s on 4 vCPUs (AMD EPYC).", "r²SCAN single point (24 atoms, 36 k-points, spin-polarised): 1.9 min on 4 vCPUs (Intel Xeon).", "r²SCAN single point, 11 runs: from 10 s (24 atoms, 120 k-points, light settings) to 65 s (24 atoms, 120 k-points, spin-polarised, light settings) on 16 vCPUs (Intel Xeon), summing to 7.0 min.", "r²SCAN relaxation (24 atoms, 147 k-points, 6 steps): 34 s on 16 vCPUs (Intel Xeon).", "r²SCAN single point with band energies (24 atoms, 160 k-points, bands at 201 k-points): 29 s on 16 vCPUs (Intel Xeon).", "Together these used 2.3 vCPU-hours."]}}